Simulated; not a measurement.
{"formula": "Ba6Zn6HfS14", "space_group": "I4/mcm", "property": "spin–orbit splittings at the band edges", "method": {"name": "r²SCAN with spin–orbit coupling", "program": "dft", "known_error": "In our tests on 11 semiconductors with no atom heavier than tellurium, r²SCAN's split-off energies were typically 5% under the measured ones (in Carrier and Wei, arXiv:cond-mat/0403409), while its gaps are usually too narrow, and its spin splittings have had only one test against measurement (Sakano et al., arXiv:1205.3005)."}, "notes": ["The bands, and so the gap, were made self-consistent with spin–orbit coupling, with no atom moved.", "The crystal has an inversion, which with time reversal keeps every level twofold, so no band's spins are split.", "The remaining notes are on the crystal's structure and ground state.", "The gap in r²SCAN is typically 20 to 30% too narrow, by our tests.", "With spin–orbit coupling a gap in r²SCAN is usually too narrow, so it needn't be nearer the real one than the gap without."], "caution": "The crystal's structure or ground state is in some doubt; see the notes after the results.", "values": {"r²SCAN_gap_without_the_coupling_eV": 2.41, "r²SCAN_gap_with_the_coupling_eV": 2.3, "valence_top_at": "Γ", "conduction_bottom_at": "Γ", "valence_spin_splitting_meV": 0, "valence_spin_splitting_coefficient_α_eV_Å": 0, "conduction_spin_splitting_meV": 0, "conduction_spin_splitting_coefficient_α_eV_Å": 0}, "structure": {"cell": {"a": 16.4, "c": 9.85}, "sites": [["Ba", "8h", 0.2295, 0.7295, 0], ["Ba", "16j", 0.1975, 0, 0.25], ["Zn", "8h", 0.3827, 0.8827, 0], ["Zn", "16l", 0.0889, 0.5889, 0.1499], ["Hf", "4c", 0, 0, 0], ["S", "4a", 0, 0, 0.25], ["S", "4b", 0, 0.5, 0.25], ["S", "16k", 0.0155, 0.6721, 0], ["S", "16k", 0.1112, 0.1117, 0], ["S", "16l", 0.1678, 0.6678, 0.2916]], "relaxed_in": "r²SCAN", "starting_structure": "a guess, made by putting other elements into another crystal's structure, and relaxing or resizing it with learned potentials"}, "ground_state": {"method": "r²SCAN", "program": "dft", "energy_above_hull_meV_per_atom": 3, "magnetic_order": "none"}, "notes_on_the_results": {"notes": ["Without the coupling, the valence edge at Γ has three levels within 76 meV. With it, the second pair of levels there lies 61 meV lower than the first, and the third 117 meV lower. The closest fit to one threefold level has a split-off energy of 72 meV, with the reverse of the coupling's sign in p orbitals. That doesn't count as a value, since without the coupling another level lies only 166 meV beyond them, and may be among those pairs.", "Without the coupling, the conduction edge isn't a threefold level that lies clear of the other bands, so it gets no split-off energy.", "The remaining notes are on the crystal's structure and ground state.", "The ground state's band edges weren't searched for again with spin–orbit coupling, so its gap with that may be too wide."]}, "run_times": {"this_property": ["r²SCAN+SOC single point with band energies (54 atoms, 3×3×3 k-mesh, with a search for the band edges over many further k-points): 61 s on 16 vCPUs (AMD EPYC)."]}}